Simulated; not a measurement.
{"formula": "Cu4Ag3Au2", "space_group": "C2/m", "property": "electric field gradients and quadrupole couplings", "method": {"name": "r²SCAN", "program": "dft", "known_error": "These runs use's own PAW data, which differ from the ground state's."}, "notes": ["The gradients are for atoms at rest. Vzz is the tensor's principal value of largest size. A coupling is the size of eQVzz/h, for the isotope's tabulated quadrupole moment Q (Stone, IAEA, INDC(NDS)-0833, 2021). A site's number counts its element's sites in the structure's order.", "Spin–orbit coupling is left out, which can move the gradients at and beside Au. In our tests it moved some heavy elements' by next to nothing, and Bi's in Bi₂Se₃ by over half."], "caution": "Some of these results are doubtful; see the notes after them.", "values": {"sites": {"Cu1": {"Vzz_1e21_V_per_m2": 0.8, "asymmetry": 0.42, "isotope": "63Cu", "quadrupole_coupling_size_MHz": 4.23, "highest_NQR_line_MHz": 2.18}, "Cu2": {"Vzz_1e21_V_per_m2": -0.75, "asymmetry": 0.05, "isotope": "63Cu", "quadrupole_coupling_size_MHz": 3.96, "highest_NQR_line_MHz": 1.98}, "Ag1": {"Vzz_1e21_V_per_m2": 3.7, "asymmetry": 0.22}, "Ag2": {"Vzz_1e21_V_per_m2": 1.5, "asymmetry": 0.95}, "Au": {"Vzz_1e21_V_per_m2": 2.87, "asymmetry": 0.51, "Vzz_axis": "at 48° to its shortest bond (to Cu)", "isotope": "197Au", "quadrupole_coupling_size_MHz": 37.9, "highest_NQR_line_MHz": 19.8}}}, "structure": {"cell": {"a": 8.269, "b": 4.029, "c": 8.183, "beta": 102.43}, "sites": [["Cu", "4i", 0.0003, 0, 0.6667], ["Cu", "4i", 0.3347, 0, 0.1107], ["Ag", "2a", 0, 0, 0], ["Ag", "4i", 0.3345, 0, 0.4354], ["Au", "4i", 0.3333, 0, 0.7849]], "relaxed_in": "r²SCAN", "starting_structure": "a calculated one from the Alexandria database"}, "ground_state": {"method": "r²SCAN", "program": "dft", "energy_above_hull_meV_per_atom": 73, "magnetic_order": "none"}, "notes_on_the_results": {"notes": ["At Au, a coarser mesh of k-points changes the gradient by 15%.", "By Löwdin's projections in the DFT code, Au's d orbitals hold 9.77 electrons, and dxy + dx²−y² − (dxz + dyz)/2 − dz² is 0.00, with z along the axis of Vzz. These counts move charge from anions to cations, so they compare only between sites with like neighbours, and to about 0.03 electron. A positive imbalance makes Vzz more positive, but uneven p orbitals, which aren't counted, often outweigh it.", "The gradient at Au is less sure than the known error says. Those of linear gold(I) were 11 to 38% too small, and those of square-planar gold(III) up to 1.9 mm/s off, most of all where the measured one is near zero.", "At Cu1, Cu2, Ag1 and Ag2, a coarser mesh of k-points may change the gradient by up to a quarter, or by 0.04 × 10²¹ V/m² where it is small.", "Where the asymmetry is near 1, Vzz's sign and axis say little."]}, "run_times": {"this_property": ["r²SCAN single point with electric field gradients (9 atoms, 3,072 k-points): 38 s on 16 vCPUs (Intel Xeon).", "r²SCAN single point with electric field gradients on a coarser k-mesh as a check (9 atoms, 1,536 k-points): 27 s on 16 vCPUs (Intel Xeon).", "r²SCAN single point (9 atoms, 720 k-points): 23 s on 16 vCPUs (AMD EPYC).", "Together these used 23 vCPU-minutes."]}}